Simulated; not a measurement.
{"formula": "Sr2GeO4", "space_group": "Pnma", "property": "Bader charges", "method": {"name": "r²SCAN, with Bader's analysis of the density", "program": "our DFT code", "known_error": "In our tests on over 100 crystals, our DFT code's and VASP's mean charges of an element differed by 0.01 e in the median, and by about 0.3 e at most, in perchlorates, where our DFT code's match a calculation with all the electrons."}, "notes": ["A Bader charge is not an oxidation state: in a salt it's usually smaller, and in an alloy it also counts how the atoms share the space.", "Our own script averages the atoms' charges, and gives any maximum of the density on a bond between two like atoms of a non-metal or metalloid to those atoms.", "The remaining notes are on the crystal's structure and ground state.", "The gap in r²SCAN is typically 20 to 30% too narrow, by our tests."], "values": {"mean_charges_e": {"Sr": 1.64, "Ge": 2.36, "O": -1.41}, "mean_basin_volumes_Å3": {"Sr": 16.9, "Ge": 7.7, "O": 15.7}}, "structure": {"cell": {"a": 7.181, "b": 5.753, "c": 10.102}, "sites": [["Sr", "4c", -0.0021, 0.25, 0.199], ["Sr", "4c", 0.1472, 0.25, 0.563], ["Ge", "4c", 0.2144, 0.25, 0.9216], ["O", "4c", 0.3214, 0.25, 0.0801], ["O", "4c", 0.4736, 0.25, 0.5676], ["O", "8d", 0.1971, 0.5004, 0.3452]], "relaxed_in": "r²SCAN", "starting_structure": "a guess, made by putting other elements into another crystal's structure, and relaxing or resizing it with learned potentials"}, "ground_state": {"method": "r²SCAN", "program": "our DFT code", "energy_above_hull_meV_per_atom": 23, "magnetic_order": "none"}, "notes_on_the_results": {"notes": ["The remaining notes are on the crystal's structure and ground state.", "The crystal lies 23 meV per atom above another structure of this formula, one from the Materials Project in space group Pna2_1."]}, "run_times": {"this_property": ["Our DFT code, r²SCAN single point with Bader charges (28 atoms, 96 k-points): 21 s on 16 vCPUs (AMD EPYC)."]}}